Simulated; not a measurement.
{"formula": "GaAs", "space_group": "F-43m", "property": "relaxed structure and ground state", "method": {"name": "r²SCAN", "program": "VASP 6.6.1", "in_general": "The crystal is relaxed with density functional theory in VASP, a plane-wave PAW code, using r²SCAN, a meta-GGA functional, with spin. DFT starts from a learned potential's guess (PET-MAD or PET-OMat) where that lies near the starting structure, and from the starting structure too where the guess goes far. A few collinear magnetic orders are tried wherever a moment survives, and the relaxation keeps the starting symmetry unless such an order lowers it. All this is at 0 K, for perfectly ordered crystals, without zero-point energy, spin–orbit coupling, a Hubbard U or long-range dispersion forces. VASP gives the energies, forces and stresses, and our own optimiser moves the atoms and the cell, with the stress corrected for the finite cutoff."}, "values": {"volume_Å3_per_atom": 22.78, "density_g_per_cm3": 5.27, "formation_energy_eV_per_atom": -0.451, "cohesive_energy_eV_per_atom": 3.3, "band_gap_eV": 0.91, "least_direct_gap_eV": 0.91, "magnetic_order": "none"}, "structure": {"cell": {"a": 5.67}, "sites": [["Ga", "4a", 0, 0, 0], ["As", "4c", 0.25, 0.25, 0.25]], "relaxed_in": "r²SCAN", "starting_structure": "a measured one from the Crystallography Open Database", "before_relaxation": {"space_group": "F-43m", "cell": {"a": 5.654}, "sites": [["Ga", "4a", 0, 0, 0], ["As", "4c", 0.25, 0.25, 0.25]]}}, "measured": ["Measured at an unlisted temperature: a = 5.654 Å (Wyckoff, Crystal Structures, volume 1, 1963; COD 9008845). The relaxed volume is 0.8% larger."], "notes_on_the_results": {"notes": ["Relaxed GaAs: space group F-43m, 2 atoms in the primitive cell, 22.78 Å³ per atom, 5.27 g/cm³", "Neighbours: Ga has 4 As at 2.46 Å [GaAs₄ tetrahedron]. As has 4 Ga at 2.46 Å.", "Formation energy: −0.451 eV per atom, from α-Ga (space group Cmce) and black As (space group Cmce, not its usual form).", "Cohesive energy: 3.30 eV per atom, from free atoms. The elements' own are Ga 2.84, As 2.86. These all leave out spin–orbit coupling, which usually lowers a free atom's energy more than a bound one's, and so would probably lower the crystal's cohesive energy by up to about 0.04 eV per atom.", "Magnetism: no moments survive from a start with parallel spins.", "Band gap (r²SCAN): 0.91 eV, direct, at Γ."]}, "run_times": {"this_calculation": ["VASP, r²SCAN single point, 2 runs (2 atoms): 22 s (5×5×5 k-mesh, spin-polarised, light settings) and 26 s (432 k-points) on 4 vCPUs (AMD EPYC).", "The learned potential PET-OMat, finite-difference Hessian to precondition DFT's relaxation (2 atoms): 9 s on 4 vCPUs (AMD EPYC).", "VASP, r²SCAN relaxation (2 atoms, 6×6×6 k-mesh, 3 steps): 53 s on 4 vCPUs (AMD EPYC).", "VASP, r²SCAN single point with band energies (2 atoms, 432 k-points, bands at 98 k-points): 37 s on 4 vCPUs (Intel Xeon).", "Together these used 9.8 vCPU-minutes."]}}